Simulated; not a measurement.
{"material": "amorphous Ti₀.₈Lu₀.₂O₁.₉ on GaN", "family": "amorphous insulators on GaN and silicon carbide", "design": {"channel": "GaN", "host": "Ti", "guest": "Lu", "share": 0.2, "nitrogen": 0}, "what": "one periodic stack of amorphous Ti₀.₈Lu₀.₂O₁.₉ and GaN(0001), with two interfaces", "formula": "Ga120Lu8Ti32H18N120O85", "method": "Quenched from the melt with the learned potential PET-MAD, and partly relaxed in r²SCAN with the channel's inner planes held. The barriers use this stack's line-up, HSE06 edges for the channel, and dielectric-dependent PBE0 edges for the vibrating glass. The channel is two mirrored halves, whose backs are capped with hydrogen and face each other across a gap.", "check_against_measurements": {"summary": "Barriers for holes were compared with 18 photoemission values from three groups, mostly of simple oxides on GaN. A change of insulator within one group's values was 0.63 eV off, against 1.03 eV for predicting no change, but among the metal oxides alone it was hardly better than predicting no change. Barriers for electrons failed the same check (1.6 eV off, no better than no change), and oxynitrides, the interface's own dipole and the other properties are unchecked.", "properties": {"barrier for holes": {"bar": "missed, with an error in a change of 0.63 eV, where 0.5 was allowed and predicting no change gives 1.03", "least_change_taken_as_resolved": "0.65 eV"}}, "failed": {"barrier for electrons": "an error in a change of 1.63 eV, against a bar of 0.50 and 1.60 for predicting no change"}}, "known_limit": "Against 12 measured cases on GaN and SiC, ten of this method's conduction edges were within about 0.8 eV, as often high as low. MgO's was about 3 eV too low, and that of an oxide of Al and Ti 1.5 eV too high. So a change in the barrier for electrons between insulators was no better than predicting none.", "caveats": ["By our own rule, a cell is partly crystallised if its cations' strongest Bragg peak is over half a perfect crystal's. Glassy ones have 0.15 to 0.4 of it, and some lie between.", "The hybrid's gaps of these glasses can miss those of real films by about 2 eV either way. Silica's is 9.9 eV against a measured 8.9 (Afanas'ev and Stesmans, 2000), and MgO's barriers on GaN are 2.3 eV for holes and 0.1 for electrons, against a measured 1.2 and 2.8 (Supardan and colleagues, 2019)."], "against_photoemission": "This very pair wasn't compared. In the check's TiO₂ on GaN, the insulator's conduction edge over the channel's valence edge is 0.53 eV above one group's measured value, and the barrier for holes is 0.34 eV above one group's measured value. This design may miss by another amount.", "quench_ps": 13.8, "partly_crystallised": false, "strongest_bragg_peak_of_the_cations": 0.216, "barriers_ev": {"electrons": 0.628, "holes": 0.819}, "r2scan_gap_at_one_k_point_ev": 2.338, "largest_force_left_ev_angstrom": 0.069, "structure_from_learned_potential": {"lattice_angstrom": [[9.567, 5.524, 0.0], [-9.567, 5.524, 0.0], [0.0, 0.0, 46.307]], "sites_fractional": [["Ga", 0.9999, 0.4968, 0.6056], ["Ga", 0.1695, 0.8278, 0.6042], ["Ga", 0.0018, 0.0011, 0.6052], ["Ga", 0.1712, 0.328, 0.6062], ["Ga", 0.3339, 0.6611, 0.6046], ["Ga", 0.3323, 0.1599, 0.6057], ["Ga", 0.5016, 0.4992, 0.6066], ["Ga", 0.6711, 0.8401, 0.6078], ["Ga", 0.4966, 0.9968, 0.605], ["Ga", 0.6676, 0.3343, 0.6062], ["Ga", 0.833, 0.667, 0.605], ["Ga", 0.8324, 0.1668, 0.6066], ["N", 0.1661, 0.6591, 0.5908], ["N", 0.3331, 0.9962, 0.5906], ["N", 0.1687, 0.163, 0.591], ["N", 0.3354, 0.4954, 0.5916], ["N", 0.5005, 0.8307, 0.5927], ["N", 0.4992, 0.3307, 0.5929], ["N", 0.6658, 0.6703, 0.5926], ["N", 0.8356, 0.0031, 0.5918], ["N", 0.6652, 0.1664, 0.5923], ["N", 0.8351, 0.5001, 0.5918], ["N", 0.0023, 0.8324, 0.5927], ["N", 0.0026, 0.3301, 0.5932], ["Ga", 0.1665, 0.6653, 0.5493], ["Ga", 0.3335, 0.9999, 0.5492], ["Ga", 0.1671, 0.1663, 0.5495], ["Ga", 0.3337, 0.499, 0.5498], ["Ga", 0.5005, 0.8329, 0.5502], ["Ga", 0.4997, 0.333, 0.5503], ["Ga", 0.6659, 0.6675, 0.5503], ["Ga", 0.8334, 0.0004, 0.5499], ["Ga", 0.6666, 0.1669, 0.55], ["Ga", 0.8337, 0.4999, 0.5497], ["Ga", 0.0004, 0.8335, 0.55], ["Ga", 0.0006, 0.3326, 0.5504], ["N", 0.0, 0.5, 0.536], ["N", 0.1667, 0.8333, 0.536], ["N", 0.0, 0.0, 0.536], ["N", 0.1667, 0.3333, 0.536], ["N", 0.3333, 0.6667, 0.536], ["N", 0.3333, 0.1667, 0.536], ["N", 0.5, 0.5, 0.536], ["N", 0.6667, 0.8333, 0.536], ["N", 0.5, 0.0, 0.536], ["N", 0.6667, 0.3333, 0.536], ["N", 0.8333, 0.6667, 0.536], ["N", 0.8333, 0.1667, 0.536], ["Ga", 0.0, 0.5, 0.4937], ["Ga", 0.1667, 0.8333, 0.4937], ["Ga", 0.0, 0.0, 0.4937], ["Ga", 0.1667, 0.3333, 0.4937], ["Ga", 0.3333, 0.6667, 0.4937], ["Ga", 0.3333, 0.1667, 0.4937], ["Ga", 0.5, 0.5, 0.4937], ["Ga", 0.6667, 0.8333, 0.4937], ["Ga", 0.5, 0.0, 0.4937], ["Ga", 0.6667, 0.3333, 0.4937], ["Ga", 0.8333, 0.6667, 0.4937], ["Ga", 0.8333, 0.1667, 0.4937], ["N", 0.1667, 0.6667, 0.4799], ["N", 0.3333, 1.0, 0.4799], ["N", 0.1667, 0.1667, 0.4799], ["N", 0.3333, 0.5, 0.4799], ["N", 0.5, 0.8333, 0.4799], ["N", 0.5, 0.3333, 0.4799], ["N", 0.6667, 0.6667, 0.4799], ["N", 0.8333, 1.0, 0.4799], ["N", 0.6667, 0.1667, 0.4799], ["N", 0.8333, 0.5, 0.4799], ["N", 0.0, 0.8333, 0.4799], ["N", 1.0, 0.3333, 0.4799], ["Ga", 0.1667, 0.6667, 0.4376], ["Ga", 0.3333, 1.0, 0.4376], ["Ga", 0.1667, 0.1667, 0.4376], ["Ga", 0.3333, 0.5, 0.4376], ["Ga", 0.5, 0.8333, 0.4376], ["Ga", 0.5, 0.3333, 0.4376], ["Ga", 0.6667, 0.6667, 0.4376], ["Ga", 0.8333, 1.0, 0.4376], ["Ga", 0.6667, 0.1667, 0.4376], ["Ga", 0.8333, 0.5, 0.4376], ["Ga", 0.0, 0.8333, 0.4376], ["Ga", 1.0, 0.3333, 0.4376], ["N", 0.0, 0.5, 0.4238], ["N", 0.1667, 0.8333, 0.4238], ["N", 0.0, 0.0, 0.4238], ["N", 0.1667, 0.3333, 0.4238], ["N", 0.3333, 0.6667, 0.4238], ["N", 0.3333, 0.1667, 0.4238], ["N", 0.5, 0.5, 0.4238], ["N", 0.6667, 0.8333, 0.4238], ["N", 0.5, 0.0, 0.4238], ["N", 0.6667, 0.3333, 0.4238], ["N", 0.8333, 0.6667, 0.4238], ["N", 0.8333, 0.1667, 0.4238], ["Ga", 0.0, 0.5, 0.3816], ["Ga", 0.1667, 0.8333, 0.3816], ["Ga", 0.0, 0.0, 0.3816], ["Ga", 0.1667, 0.3333, 0.3816], ["Ga", 0.3333, 0.6667, 0.3816], ["Ga", 0.3333, 0.1667, 0.3816], ["Ga", 0.5, 0.5, 0.3816], ["Ga", 0.6667, 0.8333, 0.3816], ["Ga", 0.5, 0.0, 0.3816], ["Ga", 0.6667, 0.3333, 0.3816], ["Ga", 0.8333, 0.6667, 0.3816], ["Ga", 0.8333, 0.1667, 0.3816], ["N", 0.1667, 0.6667, 0.3677], ["N", 0.3333, 1.0, 0.3677], ["N", 0.1667, 0.1667, 0.3677], ["N", 0.3333, 0.5, 0.3677], ["N", 0.5, 0.8333, 0.3677], ["N", 0.5, 0.3333, 0.3677], ["N", 0.6667, 0.6667, 0.3677], ["N", 0.8333, 1.0, 0.3677], ["N", 0.6667, 0.1667, 0.3677], ["N", 0.8333, 0.5, 0.3677], ["N", 0.0, 0.8333, 0.3677], ["N", 1.0, 0.3333, 0.3677], ["H", 0.3333, 1.0, 0.3457], ["H", 0.1667, 0.1667, 0.3457], ["H", 0.3333, 0.5, 0.3457], ["H", 0.5, 0.8333, 0.3457], ["H", 0.6667, 0.6667, 0.3457], ["H", 0.6667, 0.1667, 0.3457], ["H", 0.8333, 0.5, 0.3457], ["H", 0.0, 0.8333, 0.3457], ["H", 1.0, 0.3333, 0.3457], ["Ga", 0.994, 0.4996, 0.9994], ["Ga", 0.1669, 0.8392, 0.0021], ["Ga", 0.0, 0.0025, 0.0006], ["Ga", 0.1631, 0.3368, 0.9992], ["Ga", 0.3301, 0.671, 0.9985], ["Ga", 0.333, 0.1724, 0.0008], ["Ga", 0.4977, 0.5053, 0.0002], ["Ga", 0.6647, 0.8369, 0.0004], ["Ga", 0.4977, 0.0041, 0.0019], ["Ga", 0.6637, 0.3374, 0.0001], ["Ga", 0.8353, 0.6673, 0.9979], ["Ga", 0.831, 0.1689, 0.9986], ["N", 0.1624, 0.6667, 0.0132], ["N", 0.3335, 0.0074, 0.0151], ["N", 0.1653, 0.1713, 0.014], ["N", 0.3301, 0.5045, 0.0128], ["N", 0.4958, 0.8337, 0.0143], ["N", 0.4984, 0.3391, 0.0144], ["N", 0.6683, 0.6702, 0.0123], ["N", 0.8334, 0.0034, 0.0135], ["N", 0.6664, 0.1716, 0.0137], ["N", 0.8306, 0.5018, 0.0141], ["N", 0.997, 0.8347, 0.014], ["N", 0.9967, 0.3342, 0.0134], ["Ga", 0.1662, 0.6659, 0.0557], ["Ga", 0.3337, 0.0014, 0.0568], ["Ga", 0.1667, 0.1675, 0.056], ["Ga", 0.3327, 0.5006, 0.0556], ["Ga", 0.4991, 0.8327, 0.0561], ["Ga", 0.5001, 0.334, 0.0562], ["Ga", 0.6677, 0.6672, 0.0554], ["Ga", 0.8336, 0.0009, 0.0558], ["Ga", 0.6674, 0.1678, 0.0559], ["Ga", 0.8332, 0.5005, 0.0559], ["Ga", 0.9989, 0.8331, 0.0561], ["Ga", 0.9995, 0.3332, 0.0556], ["N", 0.0, 0.5, 0.0699], ["N", 0.1667, 0.8333, 0.0699], ["N", 0.0, 0.0, 0.0699], ["N", 0.1667, 0.3333, 0.0699], ["N", 0.3333, 0.6667, 0.0699], ["N", 0.3333, 0.1667, 0.0699], ["N", 0.5, 0.5, 0.0699], ["N", 0.6667, 0.8333, 0.0699], ["N", 0.5, 0.0, 0.0699], ["N", 0.6667, 0.3333, 0.0699], ["N", 0.8333, 0.6667, 0.0699], ["N", 0.8333, 0.1667, 0.0699], ["Ga", 0.0, 0.5, 0.1122], ["Ga", 0.1667, 0.8333, 0.1122], ["Ga", 0.0, 0.0, 0.1122], ["Ga", 0.1667, 0.3333, 0.1122], ["Ga", 0.3333, 0.6667, 0.1122], ["Ga", 0.3333, 0.1667, 0.1122], ["Ga", 0.5, 0.5, 0.1122], ["Ga", 0.6667, 0.8333, 0.1122], ["Ga", 0.5, 0.0, 0.1122], ["Ga", 0.6667, 0.3333, 0.1122], ["Ga", 0.8333, 0.6667, 0.1122], ["Ga", 0.8333, 0.1667, 0.1122], ["N", 0.1667, 0.6667, 0.126], ["N", 0.3333, 1.0, 0.126], ["N", 0.1667, 0.1667, 0.126], ["N", 0.3333, 0.5, 0.126], ["N", 0.5, 0.8333, 0.126], ["N", 0.5, 0.3333, 0.126], ["N", 0.6667, 0.6667, 0.126], ["N", 0.8333, 1.0, 0.126], ["N", 0.6667, 0.1667, 0.126], ["N", 0.8333, 0.5, 0.126], ["N", 0.0, 0.8333, 0.126], ["N", 1.0, 0.3333, 0.126], ["Ga", 0.1667, 0.6667, 0.1683], ["Ga", 0.3333, 1.0, 0.1683], ["Ga", 0.1667, 0.1667, 0.1683], ["Ga", 0.3333, 0.5, 0.1683], ["Ga", 0.5, 0.8333, 0.1683], ["Ga", 0.5, 0.3333, 0.1683], ["Ga", 0.6667, 0.6667, 0.1683], ["Ga", 0.8333, 1.0, 0.1683], ["Ga", 0.6667, 0.1667, 0.1683], ["Ga", 0.8333, 0.5, 0.1683], ["Ga", 0.0, 0.8333, 0.1683], ["Ga", 1.0, 0.3333, 0.1683], ["N", 0.0, 0.5, 0.1821], ["N", 0.1667, 0.8333, 0.1821], ["N", 0.0, 0.0, 0.1821], ["N", 0.1667, 0.3333, 0.1821], ["N", 0.3333, 0.6667, 0.1821], ["N", 0.3333, 0.1667, 0.1821], ["N", 0.5, 0.5, 0.1821], ["N", 0.6667, 0.8333, 0.1821], ["N", 0.5, 0.0, 0.1821], ["N", 0.6667, 0.3333, 0.1821], ["N", 0.8333, 0.6667, 0.1821], ["N", 0.8333, 0.1667, 0.1821], ["Ga", 0.0, 0.5, 0.2243], ["Ga", 0.1667, 0.8333, 0.2243], ["Ga", 0.0, 0.0, 0.2243], ["Ga", 0.1667, 0.3333, 0.2243], ["Ga", 0.3333, 0.6667, 0.2243], ["Ga", 0.3333, 0.1667, 0.2243], ["Ga", 0.5, 0.5, 0.2243], ["Ga", 0.6667, 0.8333, 0.2243], ["Ga", 0.5, 0.0, 0.2243], ["Ga", 0.6667, 0.3333, 0.2243], ["Ga", 0.8333, 0.6667, 0.2243], ["Ga", 0.8333, 0.1667, 0.2243], ["N", 0.1667, 0.6667, 0.2382], ["N", 0.3333, 1.0, 0.2382], ["N", 0.1667, 0.1667, 0.2382], ["N", 0.3333, 0.5, 0.2382], ["N", 0.5, 0.8333, 0.2382], ["N", 0.5, 0.3333, 0.2382], ["N", 0.6667, 0.6667, 0.2382], ["N", 0.8333, 1.0, 0.2382], ["N", 0.6667, 0.1667, 0.2382], ["N", 0.8333, 0.5, 0.2382], ["N", 0.0, 0.8333, 0.2382], ["N", 1.0, 0.3333, 0.2382], ["H", 0.3333, 1.0, 0.2602], ["H", 0.1667, 0.1667, 0.2602], ["H", 0.3333, 0.5, 0.2602], ["H", 0.5, 0.8333, 0.2602], ["H", 0.6667, 0.6667, 0.2602], ["H", 0.6667, 0.1667, 0.2602], ["H", 0.8333, 0.5, 0.2602], ["H", 0.0, 0.8333, 0.2602], ["H", 1.0, 0.3333, 0.2602], ["O", 0.645, 0.4711, 0.9144], ["Ti", 0.5093, 0.8087, 0.8837], ["Ti", 0.8654, 0.9536, 0.6763], ["O", 0.8837, 0.6744, 0.8018], ["Lu", 0.0332, 0.837, 0.9309], ["O", 0.1959, 0.8659, 0.9633], ["O", 0.4861, 0.2138, 0.7345], ["O", 0.4671, 0.613, 0.6962], ["O", 0.9527, 0.2871, 0.7606], ["O", 0.8045, 0.6661, 0.6442], ["O", 0.3288, 0.6771, 0.8847], ["O", 0.1629, 0.2888, 0.74], ["O", 0.8371, 0.3494, 0.9148], ["Ti", 0.5775, 0.6501, 0.7299], ["Lu", 0.0542, 0.1611, 0.7763], ["O", 0.0454, 0.265, 0.8136], ["Ti", 0.6539, 0.0363, 0.6674], ["O", 0.1838, 0.078, 0.912], ["Ti", 0.0853, 0.3944, 0.7283], ["Ti", 0.3071, 0.9328, 0.6692], ["O", 0.7521, 0.5152, 0.8515], ["Ti", 0.1658, 0.4098, 0.8332], ["O", 0.3401, 0.3449, 0.9142], ["O", 0.8679, 0.6617, 0.9587], ["O", 0.837, 0.5101, 0.6889], ["O", 0.3186, 0.616, 0.6442], ["O", 0.776, 0.8916, 0.792], ["Ti", 0.3288, 0.8443, 0.9413], ["O", 0.205, 0.9695, 0.741], ["O", 0.8252, 0.8085, 0.8448], ["Lu", 0.3389, 0.5461, 0.9223], ["Lu", 0.114, 0.6356, 0.8833], ["Ti", 0.8206, 0.3211, 0.7744], ["O", 0.3379, 0.2124, 0.9612], ["O", 0.7021, 0.9053, 0.6461], ["O", 0.8125, 0.1597, 0.9583], ["O", 0.6697, 0.1996, 0.6903], ["O", 0.8664, 0.8182, 0.6958], ["O", 0.2192, 0.7474, 0.6916], ["Ti", 0.7227, 0.9059, 0.8313], ["Ti", 0.8368, 0.351, 0.6736], ["Ti", 0.8698, 0.8119, 0.778], ["O", 0.3216, 0.3087, 0.6911], ["O", 0.1165, 0.4788, 0.913], ["O", 0.1246, 0.5597, 0.8373], ["Ti", 0.1746, 0.6068, 0.6658], ["Ti", 0.8972, 0.0278, 0.8909], ["Lu", 0.3641, 0.3111, 0.738], ["O", 0.3302, 0.4364, 0.8171], ["O", 0.4845, 0.8987, 0.9168], ["O", 0.2035, 0.8101, 0.9116], ["O", 0.1925, 0.4805, 0.6892], ["O", 0.6487, 0.5422, 0.7057], ["O", 0.4861, 0.9893, 0.6452], ["O", 0.0755, 0.7685, 0.847], ["O", 0.1566, 0.5584, 0.7437], ["Ti", 0.8168, 0.576, 0.7261], ["Ti", 0.3543, 0.4755, 0.6725], ["O", 0.6879, 0.3735, 0.6457], ["O", 0.6854, 0.1254, 0.7531], ["Ti", 0.7487, 0.4764, 0.8159], ["O", 0.4459, 0.9709, 0.6987], ["O", 0.7081, 0.2728, 0.8102], ["O", 0.2812, 0.2098, 0.783], ["O", 0.4834, 0.5105, 0.9592], ["Ti", 0.5886, 0.9444, 0.7676], ["O", 0.8024, 0.1864, 0.6464], ["Ti", 0.0472, 0.9217, 0.7186], ["Ti", 0.0565, 0.655, 0.813], ["Ti", 0.8157, 0.4892, 0.9341], ["Ti", 0.5687, 0.0949, 0.8299], ["O", 0.0062, 0.0242, 0.6448], ["O", 0.6096, 0.9764, 0.8075], ["O", 0.9207, 0.6268, 0.9059], ["O", 0.1756, 0.7699, 0.7871], ["O", 0.0023, 0.4883, 0.6464], ["O", 0.7452, 0.0004, 0.6954], ["Ti", 0.1832, 0.1488, 0.6673], ["Ti", 0.4966, 0.3763, 0.9405], ["O", 0.7865, 0.4264, 0.7485], ["O", 0.304, 0.1074, 0.6444], ["O", 0.2022, 0.796, 0.6418], ["O", 0.9546, 0.4626, 0.9602], ["O", 0.7538, 0.6815, 0.7509], ["O", 0.3658, 0.259, 0.8544], ["Ti", 0.9745, 0.3365, 0.9331], ["O", 0.6456, 0.3635, 0.9608], ["O", 0.3215, 0.6836, 0.9573], ["O", 0.2078, 0.3081, 0.6446], ["O", 0.1464, 0.3301, 0.9588], ["O", 0.1798, 0.3452, 0.8683], ["O", 0.079, 0.0549, 0.862], ["O", 0.5709, 0.4239, 0.8038], ["O", 0.4248, 0.9358, 0.7587], ["Ti", 0.6892, 0.5228, 0.6653], ["O", 0.9262, 0.4795, 0.7981], ["O", 0.5378, 0.9965, 0.861], ["O", 0.9988, 0.7274, 0.7291], ["O", 0.0142, 0.1826, 0.9139], ["O", 0.6586, 0.862, 0.9614], ["O", 0.9384, 0.3423, 0.7012], ["Lu", 0.7312, 0.6526, 0.8852], ["O", 0.5827, 0.81, 0.745], ["Ti", 0.2322, 0.2201, 0.8803], ["Ti", 0.5565, 0.1164, 0.7235], ["Lu", 0.2221, 0.7718, 0.7378], ["O", 0.967, 0.9605, 0.7511], ["O", 0.5716, 0.7754, 0.8477], ["Ti", 0.1615, 0.1712, 0.9418], ["O", 0.8328, 0.0495, 0.854], ["O", 0.1867, 0.9803, 0.6867], ["O", 0.5119, 0.4977, 0.6473], ["O", 0.4623, 0.5159, 0.7514], ["O", 0.4942, 0.9991, 0.9622], ["O", 0.8882, 0.8611, 0.9013], ["O", 0.0367, 0.0797, 0.6966], ["Lu", 0.2674, 0.9999, 0.785], ["Ti", 0.6544, 0.9952, 0.9419], ["O", 0.5531, 0.6806, 0.9011], ["Ti", 0.0121, 0.8949, 0.841], ["Ti", 0.3943, 0.3156, 0.8156], ["O", 0.0346, 0.0116, 0.9608], ["O", 0.4192, 0.1029, 0.8169], ["O", 0.056, 0.9547, 0.8029], ["O", 0.7329, 0.9899, 0.9063]]}, "structure_after_r2scan": {"lattice_angstrom": [[9.567, 5.524, 0.0], [-9.567, 5.524, 0.0], [0.0, 0.0, 46.307]], "sites_fractional": [["Ga", 0.9999, 0.4963, 0.6062], ["Ga", 0.1686, 0.8271, 0.6046], ["Ga", 0.0001, 0.0003, 0.6056], ["Ga", 0.1701, 0.3266, 0.6066], ["Ga", 0.3334, 0.6599, 0.6051], ["Ga", 0.3309, 0.1584, 0.6058], ["Ga", 0.501, 0.4981, 0.6071], ["Ga", 0.6693, 0.8395, 0.6083], ["Ga", 0.4958, 0.9964, 0.6046], ["Ga", 0.667, 0.3337, 0.606], ["Ga", 0.8322, 0.6661, 0.6056], ["Ga", 0.8303, 0.166, 0.607], ["N", 0.1662, 0.6588, 0.5913], ["N", 0.3314, 0.9948, 0.5906], ["N", 0.1674, 0.1619, 0.5912], ["N", 0.3346, 0.4944, 0.592], ["N", 0.4994, 0.8296, 0.5928], ["N", 0.4982, 0.3298, 0.593], ["N", 0.6652, 0.6696, 0.593], ["N", 0.8339, 0.0023, 0.5923], ["N", 0.6645, 0.1659, 0.5922], ["N", 0.8354, 0.4999, 0.5921], ["N", 0.0013, 0.8319, 0.593], ["N", 0.0015, 0.3291, 0.5935], ["Ga", 0.1665, 0.6653, 0.5495], ["Ga", 0.3332, 0.9998, 0.5492], ["Ga", 0.1669, 0.1662, 0.5497], ["Ga", 0.3336, 0.4988, 0.55], ["Ga", 0.5004, 0.8327, 0.5502], ["Ga", 0.4995, 0.3329, 0.5504], ["Ga", 0.6659, 0.6675, 0.5505], ["Ga", 0.8332, 0.0004, 0.5502], ["Ga", 0.6666, 0.1669, 0.55], ["Ga", 0.8339, 0.5002, 0.5499], ["Ga", 0.0003, 0.8334, 0.5502], ["Ga", 0.0004, 0.3325, 0.5506], ["N", 0.0, 0.5, 0.536], ["N", 0.1667, 0.8333, 0.536], ["N", 0.0, 0.0, 0.536], ["N", 0.1667, 0.3333, 0.536], ["N", 0.3333, 0.6667, 0.536], ["N", 0.3333, 0.1667, 0.536], ["N", 0.5, 0.5, 0.536], ["N", 0.6667, 0.8333, 0.536], ["N", 0.5, 0.0, 0.536], ["N", 0.6667, 0.3333, 0.536], ["N", 0.8333, 0.6667, 0.536], ["N", 0.8333, 0.1667, 0.536], ["Ga", 0.0, 0.5, 0.4937], ["Ga", 0.1667, 0.8333, 0.4937], ["Ga", 0.0, 0.0, 0.4937], ["Ga", 0.1667, 0.3333, 0.4937], ["Ga", 0.3333, 0.6667, 0.4937], ["Ga", 0.3333, 0.1667, 0.4937], ["Ga", 0.5, 0.5, 0.4937], ["Ga", 0.6667, 0.8333, 0.4937], ["Ga", 0.5, 0.0, 0.4937], ["Ga", 0.6667, 0.3333, 0.4937], ["Ga", 0.8333, 0.6667, 0.4937], ["Ga", 0.8333, 0.1667, 0.4937], ["N", 0.1667, 0.6667, 0.4799], ["N", 0.3333, 1.0, 0.4799], ["N", 0.1667, 0.1667, 0.4799], ["N", 0.3333, 0.5, 0.4799], ["N", 0.5, 0.8333, 0.4799], ["N", 0.5, 0.3333, 0.4799], ["N", 0.6667, 0.6667, 0.4799], ["N", 0.8333, 1.0, 0.4799], ["N", 0.6667, 0.1667, 0.4799], ["N", 0.8333, 0.5, 0.4799], ["N", 0.0, 0.8333, 0.4799], ["N", 1.0, 0.3333, 0.4799], ["Ga", 0.1667, 0.6667, 0.4376], ["Ga", 0.3333, 1.0, 0.4376], ["Ga", 0.1667, 0.1667, 0.4376], ["Ga", 0.3333, 0.5, 0.4376], ["Ga", 0.5, 0.8333, 0.4376], ["Ga", 0.5, 0.3333, 0.4376], ["Ga", 0.6667, 0.6667, 0.4376], ["Ga", 0.8333, 1.0, 0.4376], ["Ga", 0.6667, 0.1667, 0.4376], ["Ga", 0.8333, 0.5, 0.4376], ["Ga", 0.0, 0.8333, 0.4376], ["Ga", 1.0, 0.3333, 0.4376], ["N", 0.0, 0.5, 0.4238], ["N", 0.1667, 0.8333, 0.4238], ["N", 0.0, 0.0, 0.4238], ["N", 0.1667, 0.3333, 0.4238], ["N", 0.3333, 0.6667, 0.4238], ["N", 0.3333, 0.1667, 0.4238], ["N", 0.5, 0.5, 0.4238], ["N", 0.6667, 0.8333, 0.4238], ["N", 0.5, 0.0, 0.4238], ["N", 0.6667, 0.3333, 0.4238], ["N", 0.8333, 0.6667, 0.4238], ["N", 0.8333, 0.1667, 0.4238], ["Ga", 0.0, 0.5, 0.3816], ["Ga", 0.1667, 0.8333, 0.3816], ["Ga", 0.0, 0.0, 0.3816], ["Ga", 0.1667, 0.3333, 0.3816], ["Ga", 0.3333, 0.6667, 0.3816], ["Ga", 0.3333, 0.1667, 0.3816], ["Ga", 0.5, 0.5, 0.3816], ["Ga", 0.6667, 0.8333, 0.3816], ["Ga", 0.5, 0.0, 0.3816], ["Ga", 0.6667, 0.3333, 0.3816], ["Ga", 0.8333, 0.6667, 0.3816], ["Ga", 0.8333, 0.1667, 0.3816], ["N", 0.1667, 0.6667, 0.3677], ["N", 0.3333, 1.0, 0.3677], ["N", 0.1667, 0.1667, 0.3677], ["N", 0.3333, 0.5, 0.3677], ["N", 0.5, 0.8333, 0.3677], ["N", 0.5, 0.3333, 0.3677], ["N", 0.6667, 0.6667, 0.3677], ["N", 0.8333, 1.0, 0.3677], ["N", 0.6667, 0.1667, 0.3677], ["N", 0.8333, 0.5, 0.3677], ["N", 0.0, 0.8333, 0.3677], ["N", 1.0, 0.3333, 0.3677], ["H", 0.3333, 1.0, 0.3457], ["H", 0.1667, 0.1667, 0.3457], ["H", 0.3333, 0.5, 0.3457], ["H", 0.5, 0.8333, 0.3457], ["H", 0.6667, 0.6667, 0.3457], ["H", 0.6667, 0.1667, 0.3457], ["H", 0.8333, 0.5, 0.3457], ["H", 0.0, 0.8333, 0.3457], ["H", 1.0, 0.3333, 0.3457], ["Ga", 0.9951, 0.4983, 0.9991], ["Ga", 0.1692, 0.8384, 0.0019], ["Ga", 0.003, 0.0026, 0.0005], ["Ga", 0.1668, 0.3371, 0.9988], ["Ga", 0.3319, 0.6705, 0.9987], ["Ga", 0.3353, 0.1726, 0.0005], ["Ga", 0.4994, 0.5045, 0.0004], ["Ga", 0.6668, 0.8366, 0.0005], ["Ga", 0.4996, 0.0037, 0.0015], ["Ga", 0.6653, 0.3373, 0.0002], ["Ga", 0.8379, 0.6671, 0.9979], ["Ga", 0.8329, 0.1683, 0.9989], ["N", 0.1638, 0.6657, 0.0131], ["N", 0.3356, 0.0072, 0.0148], ["N", 0.1678, 0.1717, 0.014], ["N", 0.3324, 0.5047, 0.013], ["N", 0.4978, 0.8339, 0.0142], ["N", 0.5003, 0.3389, 0.0145], ["N", 0.6704, 0.6698, 0.0123], ["N", 0.8358, 0.0032, 0.0135], ["N", 0.668, 0.1711, 0.0135], ["N", 0.8325, 0.5012, 0.0141], ["N", 0.9997, 0.8347, 0.0139], ["N", 0.9996, 0.3338, 0.0132], ["Ga", 0.1661, 0.6657, 0.0556], ["Ga", 0.3339, 0.0015, 0.0565], ["Ga", 0.167, 0.1677, 0.0559], ["Ga", 0.3328, 0.5006, 0.0556], ["Ga", 0.4992, 0.8328, 0.0561], ["Ga", 0.5001, 0.3339, 0.0562], ["Ga", 0.6679, 0.6671, 0.0553], ["Ga", 0.834, 0.0009, 0.0557], ["Ga", 0.6674, 0.1678, 0.0558], ["Ga", 0.8334, 0.5004, 0.0558], ["Ga", 0.9993, 0.8331, 0.0559], ["Ga", 0.9999, 0.3332, 0.0554], ["N", 0.0, 0.5, 0.0699], ["N", 0.1667, 0.8333, 0.0699], ["N", 0.0, 0.0, 0.0699], ["N", 0.1667, 0.3333, 0.0699], ["N", 0.3333, 0.6667, 0.0699], ["N", 0.3333, 0.1667, 0.0699], ["N", 0.5, 0.5, 0.0699], ["N", 0.6667, 0.8333, 0.0699], ["N", 0.5, 0.0, 0.0699], ["N", 0.6667, 0.3333, 0.0699], ["N", 0.8333, 0.6667, 0.0699], ["N", 0.8333, 0.1667, 0.0699], ["Ga", 0.0, 0.5, 0.1122], ["Ga", 0.1667, 0.8333, 0.1122], ["Ga", 0.0, 0.0, 0.1122], ["Ga", 0.1667, 0.3333, 0.1122], ["Ga", 0.3333, 0.6667, 0.1122], ["Ga", 0.3333, 0.1667, 0.1122], ["Ga", 0.5, 0.5, 0.1122], ["Ga", 0.6667, 0.8333, 0.1122], ["Ga", 0.5, 0.0, 0.1122], ["Ga", 0.6667, 0.3333, 0.1122], ["Ga", 0.8333, 0.6667, 0.1122], ["Ga", 0.8333, 0.1667, 0.1122], ["N", 0.1667, 0.6667, 0.126], ["N", 0.3333, 1.0, 0.126], ["N", 0.1667, 0.1667, 0.126], ["N", 0.3333, 0.5, 0.126], ["N", 0.5, 0.8333, 0.126], ["N", 0.5, 0.3333, 0.126], ["N", 0.6667, 0.6667, 0.126], ["N", 0.8333, 1.0, 0.126], ["N", 0.6667, 0.1667, 0.126], ["N", 0.8333, 0.5, 0.126], ["N", 0.0, 0.8333, 0.126], ["N", 1.0, 0.3333, 0.126], ["Ga", 0.1667, 0.6667, 0.1683], ["Ga", 0.3333, 1.0, 0.1683], ["Ga", 0.1667, 0.1667, 0.1683], ["Ga", 0.3333, 0.5, 0.1683], ["Ga", 0.5, 0.8333, 0.1683], ["Ga", 0.5, 0.3333, 0.1683], ["Ga", 0.6667, 0.6667, 0.1683], ["Ga", 0.8333, 1.0, 0.1683], ["Ga", 0.6667, 0.1667, 0.1683], ["Ga", 0.8333, 0.5, 0.1683], ["Ga", 0.0, 0.8333, 0.1683], ["Ga", 1.0, 0.3333, 0.1683], ["N", 0.0, 0.5, 0.1821], ["N", 0.1667, 0.8333, 0.1821], ["N", 0.0, 0.0, 0.1821], ["N", 0.1667, 0.3333, 0.1821], ["N", 0.3333, 0.6667, 0.1821], ["N", 0.3333, 0.1667, 0.1821], ["N", 0.5, 0.5, 0.1821], ["N", 0.6667, 0.8333, 0.1821], ["N", 0.5, 0.0, 0.1821], ["N", 0.6667, 0.3333, 0.1821], ["N", 0.8333, 0.6667, 0.1821], ["N", 0.8333, 0.1667, 0.1821], ["Ga", 0.0, 0.5, 0.2243], ["Ga", 0.1667, 0.8333, 0.2243], ["Ga", 0.0, 0.0, 0.2243], ["Ga", 0.1667, 0.3333, 0.2243], ["Ga", 0.3333, 0.6667, 0.2243], ["Ga", 0.3333, 0.1667, 0.2243], ["Ga", 0.5, 0.5, 0.2243], ["Ga", 0.6667, 0.8333, 0.2243], ["Ga", 0.5, 0.0, 0.2243], ["Ga", 0.6667, 0.3333, 0.2243], ["Ga", 0.8333, 0.6667, 0.2243], ["Ga", 0.8333, 0.1667, 0.2243], ["N", 0.1667, 0.6667, 0.2382], ["N", 0.3333, 1.0, 0.2382], ["N", 0.1667, 0.1667, 0.2382], ["N", 0.3333, 0.5, 0.2382], ["N", 0.5, 0.8333, 0.2382], ["N", 0.5, 0.3333, 0.2382], ["N", 0.6667, 0.6667, 0.2382], ["N", 0.8333, 1.0, 0.2382], ["N", 0.6667, 0.1667, 0.2382], ["N", 0.8333, 0.5, 0.2382], ["N", 0.0, 0.8333, 0.2382], ["N", 1.0, 0.3333, 0.2382], ["H", 0.3333, 1.0, 0.2602], ["H", 0.1667, 0.1667, 0.2602], ["H", 0.3333, 0.5, 0.2602], ["H", 0.5, 0.8333, 0.2602], ["H", 0.6667, 0.6667, 0.2602], ["H", 0.6667, 0.1667, 0.2602], ["H", 0.8333, 0.5, 0.2602], ["H", 0.0, 0.8333, 0.2602], ["H", 1.0, 0.3333, 0.2602], ["O", 0.6528, 0.4754, 0.9145], ["Ti", 0.5118, 0.7876, 0.886], ["Ti", 0.8587, 0.9533, 0.6769], ["O", 0.8865, 0.6608, 0.8024], ["Lu", 0.0393, 0.8348, 0.9308], ["O", 0.2003, 0.8598, 0.9632], ["O", 0.465, 0.188, 0.7381], ["O", 0.4654, 0.6008, 0.6974], ["O", 0.9437, 0.265, 0.7615], ["O", 0.8046, 0.6634, 0.6449], ["O", 0.33, 0.6629, 0.8849], ["O", 0.1642, 0.2823, 0.7414], ["O", 0.8321, 0.3431, 0.9149], ["Ti", 0.5793, 0.6394, 0.7307], ["Lu", 0.058, 0.1506, 0.7774], ["O", 0.0602, 0.2627, 0.8144], ["Ti", 0.6436, 0.0318, 0.6683], ["O", 0.1883, 0.0748, 0.9117], ["Ti", 0.0732, 0.3758, 0.7287], ["Ti", 0.3063, 0.9303, 0.6692], ["O", 0.7499, 0.5072, 0.852], ["Ti", 0.1706, 0.4097, 0.8346], ["O", 0.348, 0.339, 0.9132], ["O", 0.8735, 0.6617, 0.959], ["O", 0.8371, 0.5047, 0.6891], ["O", 0.3194, 0.6157, 0.6448], ["O", 0.7796, 0.8658, 0.7967], ["Ti", 0.3346, 0.8415, 0.9408], ["O", 0.1895, 0.9525, 0.7419], ["O", 0.8499, 0.8082, 0.8464], ["Lu", 0.3289, 0.5284, 0.9243], ["Lu", 0.1171, 0.6321, 0.8835], ["Ti", 0.8162, 0.3063, 0.7754], ["O", 0.3426, 0.2104, 0.961], ["O", 0.6943, 0.9024, 0.6469], ["O", 0.8161, 0.1572, 0.9586], ["O", 0.6681, 0.2075, 0.6904], ["O", 0.8554, 0.8154, 0.6963], ["O", 0.2297, 0.7509, 0.6924], ["Ti", 0.7175, 0.8924, 0.8346], ["Ti", 0.838, 0.3475, 0.6729], ["Ti", 0.8732, 0.801, 0.7787], ["O", 0.3179, 0.3017, 0.691], ["O", 0.1124, 0.4734, 0.9131], ["O", 0.1203, 0.5492, 0.8384], ["Ti", 0.1766, 0.6049, 0.6668], ["Ti", 0.9061, 0.0251, 0.8916], ["Lu", 0.3655, 0.3086, 0.7369], ["O", 0.3413, 0.4656, 0.8174], ["O", 0.4909, 0.8951, 0.9159], ["O", 0.2117, 0.8101, 0.911], ["O", 0.192, 0.4783, 0.6898], ["O", 0.6425, 0.5245, 0.7069], ["O", 0.4809, 0.9883, 0.6444], ["O", 0.0833, 0.7619, 0.8467], ["O", 0.131, 0.5381, 0.744], ["Ti", 0.8111, 0.5613, 0.7269], ["Ti", 0.3519, 0.4697, 0.6726], ["O", 0.6871, 0.3717, 0.6455], ["O", 0.6743, 0.1136, 0.7526], ["Ti", 0.7477, 0.465, 0.8167], ["O", 0.4637, 0.9724, 0.6969], ["O", 0.6932, 0.2474, 0.8098], ["O", 0.2916, 0.2115, 0.7842], ["O", 0.4833, 0.504, 0.9598], ["Ti", 0.5758, 0.9294, 0.7655], ["O", 0.7965, 0.1841, 0.6466], ["Ti", 0.0389, 0.9165, 0.7187], ["Ti", 0.0541, 0.6462, 0.8134], ["Ti", 0.8195, 0.4922, 0.9337], ["Ti", 0.5739, 0.0663, 0.8289], ["O", 0.0024, 0.0216, 0.6452], ["O", 0.6176, 0.9562, 0.8047], ["O", 0.9309, 0.6265, 0.9064], ["O", 0.17, 0.7601, 0.7872], ["O", 0.0043, 0.4869, 0.647], ["O", 0.7433, 0.0043, 0.696], ["Ti", 0.1792, 0.1427, 0.6672], ["Ti", 0.503, 0.3756, 0.9404], ["O", 0.7827, 0.4114, 0.7492], ["O", 0.3006, 0.104, 0.6445], ["O", 0.1959, 0.7948, 0.6427], ["O", 0.9542, 0.4584, 0.9602], ["O", 0.7516, 0.6672, 0.7517], ["O", 0.3723, 0.2574, 0.8497], ["Ti", 0.9683, 0.331, 0.9328], ["O", 0.648, 0.3626, 0.961], ["O", 0.3247, 0.6809, 0.9575], ["O", 0.205, 0.3056, 0.645], ["O", 0.1611, 0.3356, 0.9584], ["O", 0.1887, 0.3411, 0.8692], ["O", 0.0935, 0.055, 0.8623], ["O", 0.5773, 0.4256, 0.8028], ["O", 0.409, 0.9129, 0.7579], ["Ti", 0.6889, 0.5182, 0.6655], ["O", 0.9183, 0.4587, 0.8003], ["O", 0.5749, 0.9547, 0.8575], ["O", 0.9894, 0.7171, 0.7286], ["O", 0.0183, 0.1812, 0.9149], ["O", 0.6639, 0.8613, 0.9614], ["O", 0.9352, 0.3266, 0.7005], ["Lu", 0.7256, 0.6574, 0.884], ["O", 0.5915, 0.8041, 0.7446], ["Ti", 0.2453, 0.2178, 0.8787], ["Ti", 0.5589, 0.1174, 0.7226], ["Lu", 0.2017, 0.7528, 0.7387], ["O", 0.9568, 0.9513, 0.7513], ["O", 0.6064, 0.7381, 0.8555], ["Ti", 0.1666, 0.1696, 0.9411], ["O", 0.8469, 0.0402, 0.8535], ["O", 0.1884, 0.9798, 0.6876], ["O", 0.5113, 0.4947, 0.6477], ["O", 0.4631, 0.5093, 0.7531], ["O", 0.4982, 0.9958, 0.9617], ["O", 0.8886, 0.8579, 0.9031], ["O", 0.0332, 0.0744, 0.6972], ["Lu", 0.28, 0.9999, 0.7837], ["Ti", 0.6596, 0.9931, 0.9416], ["O", 0.5484, 0.6696, 0.9074], ["Ti", 0.0293, 0.8964, 0.8404], ["Ti", 0.3978, 0.3403, 0.8138], ["O", 0.0425, 0.0116, 0.961], ["O", 0.4072, 0.0309, 0.8206], ["O", 0.0664, 0.9515, 0.8016], ["O", 0.7438, 0.993, 0.9068]]}, "definitions": "The barrier for holes is the channel's valence edge less the insulator's, and that for electrons is the insulator's conduction edge less the channel's. By our own rule, the glass's valence edge passes over one filled level for every 20 anions, which in oxides usually puts it 0.2 to 0.7 eV under the highest, and with nitrogen can put it further. Its conduction edge passes over up to as many empty levels that are spread over fewer than ten atoms.", "run_times": ["r²SCAN and HSE06 on the channel's crystal (4 atoms): 11 s on 16 vCPUs (Intel Xeon).", "melt, quench and vibrations of the glass with PET-MAD, 6 runs (116 atoms): 1,855 to 2,951 s each on 4 vCPUs (AMD EPYC).", "r²SCAN relaxation of the glass in the DFT code, 6 runs (116 atoms): 301 to 1,488 s each on 16 vCPUs (Intel Xeon).", "levels of the glass in the DFT code, once with HSE06 and twice with dielectric-dependent PBE0, 6 runs (116 atoms): 698 to 1,049 s each on 16 vCPUs (Intel Xeon).", "melt and quench of the insulator on the channel with PET-MAD, 10 runs (293 atoms): 819 to 1,983 s each on 16 vCPUs (AMD EPYC, Intel Xeon).", "r²SCAN relaxation of the stack in the DFT code, 10 runs (383 atoms): 527 to 1,035 s each on 16 vCPUs (Intel Xeon)."]}